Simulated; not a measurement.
{"formula": "Sr3Rh8B6", "space_group": "Fmmm", "property": "electric field gradients and quadrupole couplings", "method": {"name": "r²SCAN", "program": "dft", "known_error": "In our tests on 74 crystals, 83 quadrupole couplings of various elements lay typically 10% from the measured ones, and within 25% four times in five, though small ones can be far off."}, "notes": ["The gradients are for atoms at rest. Vzz is the tensor's principal value of largest size. A coupling is the size of eQVzz/h, for the isotope's tabulated quadrupole moment Q (Stone, IAEA, INDC(NDS)-0833, 2021). A site's number counts its element's sites in the structure's order."], "caution": "Some of these results are doubtful; see the notes after them.", "structure": {"cell": {"a": 5.578, "b": 9.961, "c": 17.099}, "sites": [["Sr", "4a", 0, 0, 0], ["Sr", "8i", 0, 0, 0.1833], ["Rh", "8f", 0.25, 0.25, 0.25], ["Rh", "8i", 0, 0, 0.4132], ["Rh", "16j", 0.25, 0.25, 0.0842], ["B", "8h", 0, 0.3358, 0], ["B", "16m", 0, 0.1655, 0.331]], "relaxed_in": "r²SCAN", "starting_structure": "a measured one from the Crystallography Open Database"}, "values": {"sites": {"Sr1": {"Vzz_1e21_V_per_m2": 15.5, "asymmetry": 0.07, "isotope": "87Sr", "quadrupole_coupling_size_MHz": 114, "highest_NQR_line_MHz": 19.0}, "Sr2": {"Vzz_1e21_V_per_m2": -9.49, "asymmetry": 0.95, "isotope": "87Sr", "quadrupole_coupling_size_MHz": 70.0, "highest_NQR_line_MHz": 10.8}, "Rh1": {"Vzz_1e21_V_per_m2": 9.03, "asymmetry": 0.12}, "Rh2": {"Vzz_1e21_V_per_m2": -4.89, "asymmetry": 0.98}, "Rh3": {"Vzz_1e21_V_per_m2": 2.92, "asymmetry": 0.27}, "B1": {"Vzz_1e21_V_per_m2": 0.24, "asymmetry": 0.39, "Vzz_axis": "along c", "isotope": "11B", "quadrupole_coupling_size_MHz": 0.236, "highest_NQR_line_MHz": 0.121}, "B2": {"Vzz_1e21_V_per_m2": 0.66, "asymmetry": 0.74, "Vzz_axis": "at 81° to its shortest bond (to Rh)", "isotope": "11B", "quadrupole_coupling_size_MHz": 0.647, "highest_NQR_line_MHz": 0.352}}}, "ground_state": {"method": "r²SCAN", "program": "dft", "energy_above_hull_meV_per_atom": 0, "magnetic_order": "none"}, "notes_on_the_results": {"notes": ["By Löwdin's projections, B1's p orbital along the axis of Vzz holds 0.78 electrons, and the two across it 0.85 each on average; B2's p orbital along the axis of Vzz holds 0.76 electrons, and the two across it 0.84 each on average. These counts move charge from anions to cations, so they compare only between sites with like neighbours, and to about 0.03 electron. In our tests an imbalance of under 0.2 electron followed the gradient poorly.", "At Sr1, Sr2, Rh1, Rh2 and Rh3, a coarser mesh of k-points may change the gradient by up to a quarter, or by 0.04 × 10²¹ V/m² where it is small.", "Where the asymmetry is near 1, Vzz's sign and axis say little."]}, "run_times": {"this_property": ["r²SCAN single point with electric field gradients, 2 runs (17 atoms): 12 s (375 k-points) and 17 s (768 k-points) on 16 vCPUs.", "r²SCAN single point (17 atoms, 375 k-points): 14 s on 16 vCPUs (AMD EPYC).", "Together these used 11 vCPU-minutes."]}}